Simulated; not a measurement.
{"formula": "KAg2PSe3S", "space_group": "Cm", "property": "electric field gradients and quadrupole couplings", "method": {"name": "r²SCAN+rVV10", "program": "dft", "known_error": "In our tests on 74 crystals, 83 quadrupole couplings of various elements lay typically 10% from the measured ones, and within 25% four times in five, though small ones can be far off."}, "notes": ["The gradients are for atoms at rest. Vzz is the tensor's principal value of largest size. A coupling is the size of eQVzz/h, for the isotope's tabulated quadrupole moment Q (Stone, IAEA, INDC(NDS)-0833, 2021). A site's number counts its element's sites in the structure's order.", "The remaining notes are on the crystal's structure and ground state.", "r²SCAN+rVV10 puts Cu's and Ag's filled d levels too high, so such a compound's gap is typically 0.6 to 1.1 eV too narrow, and can close."], "structure": {"cell": {"a": 8.324, "b": 9.743, "c": 6.325, "beta": 130.02}, "sites": [["K", "2a", 0, 0, 0], ["Ag", "4b", 0.0139, 0.2564, 0.5034], ["P", "2a", 0.5115, 0, 0.0224], ["Se", "2a", 0.177, 0, 0.6419], ["Se", "4b", 0.1549, 0.311, 0.012], ["S", "2a", 0.5505, 0, 0.377]], "relaxed_in": "r²SCAN+rVV10", "starting_structure": "a calculated one from the Open Quantum Materials Database"}, "values": {"sites": {"K": {"Vzz_1e21_V_per_m2": 0.45, "asymmetry": 0.4, "Vzz_axis": "at 23° to its shortest bond (to S)", "isotope": "39K", "quadrupole_coupling_size_MHz": 0.653, "highest_NQR_line_MHz": 0.335}, "Ag": {"Vzz_1e21_V_per_m2": 8.36, "asymmetry": 0.03}, "P": {"Vzz_1e21_V_per_m2": 0.64, "asymmetry": 0.36}, "Se1": {"Vzz_1e21_V_per_m2": 44.8, "asymmetry": 0.5}, "Se2": {"Vzz_1e21_V_per_m2": 44.5, "asymmetry": 0.47}, "S": {"Vzz_1e21_V_per_m2": 18.3, "asymmetry": 0.5, "isotope": "33S", "quadrupole_coupling_size_MHz": 30.7, "highest_NQR_line_MHz": 16.0}}}, "ground_state": {"method": "r²SCAN+rVV10", "program": "dft", "energy_above_hull_meV_per_atom": 6, "magnetic_order": "none"}, "run_times": {"this_property": ["r²SCAN+rVV10 single point with electric field gradients (8 atoms, 192 k-points): 43 s on 4 vCPUs (Intel Xeon)."]}}